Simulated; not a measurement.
{"formula": "RhSe2", "space_group": "Pa-3", "property": "plasma frequency and Fermi velocity", "method": {"name": "r²SCAN", "program": "The DFT code and BoltzTraP2 26.3.1", "known_error": "In our tests on 28 metals, its plasma frequencies missed the measured ones by 13% in the median and were mostly too high, most of all in the magnets Fe and FeSn, at 1.7 and 2.6 times the measured."}, "notes": ["BoltzTraP2 interpolated the bands from 152 irreducible k-points. The sums over the Fermi surface are at 300 K, without spin–orbit coupling. The plasma frequency is Drude's, unscreened. All electrons are taken to have one mean free path λ, which isn't calculated. Correlations that make electrons heavier are left out.", "The remaining notes are on the crystal's structure and ground state.", "A real form can lie above another if it is made at high pressure or temperature. DFT can also misrank two forms, as r²SCAN puts rutile above anatase, and hcp Co above bcc."], "caution": "The crystal's structure or ground state is in some doubt; see the notes after the results.", "structure": {"cell": {"a": 6.049}, "sites": [["Rh", "4a", 0, 0, 0], ["Se", "8c", 0.3778, 0.3778, 0.3778]], "relaxed_in": "r²SCAN", "starting_structure": "a calculated one from the Materials Project"}, "values": {"plasma_frequency_eV": 4.01, "rms_fermi_velocity_1e5_m_per_s": 4.02, "resistivity_times_mean_free_path_1e-16_ohm_m2": 12.9}, "ground_state": {"method": "r²SCAN", "program": "dft", "energy_above_hull_meV_per_atom": 62, "magnetic_order": "none"}, "notes_on_the_results": {"notes": ["On their own k-mesh, these sums have 0.70 states per eV and atom at the Fermi level.", "The remaining notes are on the crystal's structure and ground state.", "The crystal lies 62 meV per atom above another structure of this formula, one from the Materials Project in space group Pnma."]}, "run_times": {"this_property": ["r²SCAN single point with band energies (12 atoms, 250 k-points, bands at 35 k-points): 16 s on 4 vCPUs (AMD EPYC).", "r²SCAN single point with band energies, 4 runs (12 atoms, 250 k-points): from 10 s (bands at 69 k-points) to 19 s (bands at 320 k-points) on 16 vCPUs (AMD EPYC), summing to 57 s.", "BoltzTraP2, band interpolation and Boltzmann transport, 3 runs (12 atoms, 5 bands): from 2 s (69 irreducible k-points) to 3 s (152 irreducible k-points) on 4 vCPUs (Intel Xeon), summing to 8 s.", "Together these used 17 vCPU-minutes."]}}